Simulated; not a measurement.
{"formula": "ZrTiCS", "space_group": "P-6m2", "property": "plasma frequency and Fermi velocity", "method": {"name": "r²SCAN", "program": "The DFT code and BoltzTraP2 26.3.1", "known_error": "In our tests on 28 metals, its plasma frequencies missed the measured ones by 13% in the median and were mostly too high, most of all in the magnets Fe and FeSn, at 1.7 and 2.6 times the measured."}, "notes": ["BoltzTraP2 interpolated the bands from 2520 irreducible k-points. The sums over the Fermi surface are at 300 K, without spin–orbit coupling. The plasma frequency is Drude's, unscreened. All electrons are taken to have one mean free path λ, which isn't calculated. Correlations that make electrons heavier are left out."], "structure": {"cell": {"a": 3.322, "c": 11.712}, "sites": [["Zr", "2g", 0, 0, 0.342], ["Ti", "2h", "1/3", "2/3", 0.1424], ["C", "2i", "2/3", "1/3", 0.2335], ["S", "1a", 0, 0, 0], ["S", "1d", "1/3", "2/3", 0.5]], "relaxed_in": "r²SCAN", "starting_structure": "a calculated one from the Open Quantum Materials Database"}, "values": {"plasma_frequency_eV": 2.8, "rms_fermi_velocity_1e5_m_per_s": 4.36, "resistivity_times_mean_free_path_1e-16_ohm_m2": 30.5, "lowest_plasma_frequency_eV": 2.0, "highest_plasma_frequency_eV": 3.13, "resistivity_times_mean_free_path_along_best_axis_1e-16_ohm_m2": 24.8, "resistivity_times_mean_free_path_along_worst_axis_1e-16_ohm_m2": 57.1}, "ground_state": {"method": "r²SCAN", "program": "dft", "energy_above_hull_meV_per_atom": 35, "magnetic_order": "none"}, "notes_on_the_results": {"notes": ["The plasma frequency is 3.13 eV in the ab plane and 2.00 along c, with a root mean square of 2.80. On their own k-mesh, these sums have 0.22 states per eV and atom at the Fermi level.", "The resistivity times λ is 24.8 × 10⁻¹⁶ Ω m² in the ab plane and 57.1 along c, with a harmonic mean of 30.5."]}, "run_times": {"this_property": ["r²SCAN single point with band energies, 2 runs (8 atoms, 576 k-points): 15 s (bands at 72 k-points) and 24 s (bands at 176 k-points) on 4 vCPUs (Intel Xeon).", "r²SCAN single point with band energies, 8 runs (8 atoms, 576 k-points): from 8 s (bands at 400 k-points) to 18 s (bands at 320 k-points) on 16 vCPUs, summing to 1.7 min.", "BoltzTraP2, band interpolation and Boltzmann transport, 5 runs (8 atoms): from 3 s (6 bands, 72 irreducible k-points) to 54 s (6 bands, 2,520 irreducible k-points) on 4 vCPUs (AMD EPYC), summing to 71 s.", "Together these used 34 vCPU-minutes."]}}